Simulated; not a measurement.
{"formula": "ZnAl2SiO6", "space_group": "C2/c", "property": "elastic stiffness", "method": {"name": "r²SCAN, from the stresses under strains of about 1% with the atoms relaxed, at 0 K", "program": "dft", "known_error": "In our tests of r²SCAN on semiconductors and insulators without moments, the bulk modulus was typically 6% from the measured one (167 crystals), and the shear modulus 4%, mostly too high (57)."}, "notes": ["The constants are the independent ones, in Voigt's notation, with x along a and y in the plane of a and b.", "The first three moduli are a polycrystal's, as Hill's means of Reuss's and Voigt's bounds, and they give the sound speeds and the Debye temperature. The hydrostatic bulk modulus is a single crystal's, in the limit of zero pressure. The minimum conductivity is Cahill's estimate of what vibrations alone would carry in the same solid fully disordered, at high temperature, and isn't the crystal's.", "An elastically stable crystal can still have unstable vibrations.", "The remaining notes are on the crystal's structure and ground state.", "The gap in r²SCAN is typically 20 to 30% too narrow, by our tests."], "caution": "Some of these results are doubtful; see the notes after them.", "values": {"bulk_modulus_GPa": 55.7, "shear_modulus_GPa": 27.8, "young_modulus_GPa": 71.6, "poisson_ratio": 0.29, "elastically_stable": true, "elastic_constants_GPa": {"C11": 240, "C12": 64.2, "C13": 55.0, "C22": 61.9, "C23": 26.3, "C33": 53.9, "C44": 13.1, "C55": 43.5, "C66": 50.5, "C15": -8.2, "C25": 3.7, "C35": -11.7, "C46": 11.1}, "density_g_per_cm3": 2.78, "hydrostatic_bulk_modulus_GPa": 39.6, "bulk_modulus_bounds_GPa": [39.6, 71.8], "shear_modulus_bounds_GPa": [20.3, 35.4], "universal_anisotropy_index": 4.5, "bulk_over_shear_modulus": 2.0, "young_moduli_along_x_y_z_GPa": [155, 39.6, 35.3], "linear_compressibilities_along_x_y_z_per_TPa": [-2.58, 11.9, 16.0], "longitudinal_sound_speed_km_per_s": 5.78, "transverse_sound_speed_km_per_s": 3.16, "mean_sound_speed_km_per_s": 3.53, "debye_temperature_K": 430, "minimum_lattice_thermal_conductivity_W_per_m_K": 1.1}, "structure": {"cell": {"a": 10.868, "b": 11.058, "c": 5.59, "beta": 120.1}, "sites": [["Zn", "4e", 0, 0.1268, 0.25], ["Al", "8f", 0.2206, 0.0802, 0.1614], ["Si", "4e", 0, 0.7224, 0.25], ["O", "8f", 0.0774, 0.189, 0.0237], ["O", "8f", 0.1176, 0.3537, 0.7257], ["O", "8f", 0.1794, 0.0314, 0.4126]], "relaxed_in": "r²SCAN", "starting_structure": "a calculated one from the Alexandria database"}, "ground_state": {"method": "r²SCAN", "program": "dft", "energy_above_hull_meV_per_atom": 102, "magnetic_order": "none"}, "notes_on_the_results": {"notes": ["The crystal is so anisotropic that its polycrystal's moduli are only a rough guide."]}, "run_times": {"this_property": ["r²SCAN relaxation in a fixed cell for the elastic constants, 9 runs (20 atoms, 75 k-points): from 12 s (6 steps) to 92 s (5 steps) on 16 vCPUs (AMD EPYC), summing to 4.0 min."]}}